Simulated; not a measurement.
{"formula": "Ti8PdZn3", "space_group": "P4/mmm", "property": "surface energy and work function", "of": {"face": "(1 0 0)", "terminations": ["Ti4PdZn, with Ti4Zn2 at 1.52 Å beneath it as cut", "Ti4Zn2, with Ti4PdZn at 1.52 Å beneath it as cut"]}, "method": {"name": "r²SCAN on a slab", "program": "dft", "known_error": "In our r²SCAN tests, work functions were 0.2 eV too low on average and up to 0.7 (37 faces of 16 crystals), and five elements' mean surface energies within 21% of measurement; compounds' are untested."}, "notes": ["The surface stress is rough: in our test on one face of a metal, it went from 0.8 to 1.9 N/m with the mesh and the thickness.", "The cut breaks 25.3 Ti–Ti (2.79 to 3.04 Å), 19.0 Ti–Zn (2.74 to 2.75 Å), 6.3 Ti–Pd (2.74 Å), 4.7 Zn–Zn (3.04 Å) and 1.6 Pd–Pd (3.04 Å) bonds per nm², for the two new faces together.", "The slab's two sides differ, so its energy and stress are their means, and any pair of numbers is in the order of the terminations.", "The slab is bare and stoichiometric. A learned potential (PET-OMat) chose its cut and starting positions, from which r²SCAN relaxed it, with its middle held. A reconstruction may have been missed, and no other thickness was tried."], "values": {"mean_surface_energy_J_per_m2": 2.17, "work_function_eV": [3.57, 3.41], "mean_tensile_surface_stress_averaged_over_directions_N_per_m": 2.8, "outer_atoms_move_out_from_slab_middle_A": [{"Ti": -0.1, "Pd": -0.06, "Zn": 0.0}, {"Ti": -0.09, "Zn": 0.01}]}, "structure": {"cell": {"a": 3.044, "c": 20.775}, "sites": [["Ti", "2g", 0, 0, 0.1672], ["Ti", "2g", 0, 0, 0.3308], ["Ti", "2h", 0.5, 0.5, 0.0816], ["Ti", "2h", 0.5, 0.5, 0.4177], ["Pd", "1a", 0, 0, 0], ["Zn", "1b", 0, 0, 0.5], ["Zn", "2h", 0.5, 0.5, 0.2487]], "relaxed_in": "r²SCAN", "starting_structure": "a guess, made by putting other elements into another crystal's structure, and relaxing or resizing it with learned potentials", "slab": {"atoms": 48, "thickness_A": 12.2, "surface_cell": {"a": 3.04, "b": 20.78, "gamma": 90.0}}}, "ground_state": {"method": "r²SCAN", "program": "dft", "energy_above_hull_meV_per_atom": 0, "magnetic_order": "none"}, "notes_on_the_results": {"notes": ["Another cut of this face gives 2.19 J/m²."]}, "run_times": {"this_property": ["The learned potential PET-OMat, first guess at the structure, which DFT may not use (12 atoms): 9 s on 4 vCPUs (AMD EPYC).", "The learned potential PET-OMat, screening and relaxations of candidate slabs, 3 runs (at most 112 atoms): from 28 s (1 face) to 4.2 min (15 faces) on 16 vCPUs, summing to 5.8 min.", "r²SCAN relaxation in a fixed cell, 5 runs (cell with vacuum): from 23 s (12 atoms, 144 k-points, 4 steps) to 3.0 min (60 atoms, 24 k-points, 4 steps) on 16 vCPUs (Intel Xeon), summing to 8.6 min.", "r²SCAN single point, 2 runs (12 atoms, 324 k-points, cell with vacuum): 85 s to 1.9 min each on 4 vCPUs (Intel Xeon).", "r²SCAN single point, 6 runs: from 28 s (12 atoms, 1,296 k-points) to 3.0 min (60 atoms, 36 k-points, cell with vacuum) on 16 vCPUs (Intel Xeon), summing to 9.3 min.", "Together these used 6.5 vCPU-hours.", "These runs were for 5 cuts of its faces together."]}}